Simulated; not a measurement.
{"material": "W(110) on WSi₂(110) (molybdenum disilicide structure)", "family": "metal films on silicides and a germanide", "design": {"metal": "W(110)", "substrate": "WSi2(110)"}, "interface": "W(110) on WSi₂(110) (molybdenum disilicide structure)", "metal_structure": "bcc", "model": "A clean film on a clean face, at 0 K. It is strained to a common cell with at least six of its atoms to a layer, and never to a smaller one or a multiple of that, even where the two lattices match, so it usually meets the face at many different sites. The work of adhesion is the work to part them, or twice the metal's surface energy if that is less. The contact angle follows from it by the Young–Dupré equation.", "method": "r²SCAN+rVV10 with PAW at 450 eV, in the DFT code. The learned potential PET-MAD searched for the face's reconstruction and the film's placing, and DFT relaxed the lowest that it found, with the ceramic's lower half held and the film's outer layers rigid. There is no dipole correction. Each material's crystal and surface energy, and an insulator's band edges, were calculated once beforehand, and aren't among this design's timed runs.", "check_against_measurements": {"summary": "No measurement of wetting was found for these crystals, so the values are unchecked. On insulating oxides and halides, the same method's changes were 0.73 J/m² off, against 0.84 for predicting none.", "properties": {}}, "work_of_adhesion_J_per_m2": 5.28, "work_to_part_J_per_m2": 5.28, "work_to_part_before_sides_relax_J_per_m2": 5.49, "work_to_part_by_PET_MAD_J_per_m2": 4.63, "given_back_as_sides_relax_J_per_m2": {"film": 0.11, "ceramic": 0.1}, "contact_angle_degrees": 70, "metal_surface_energy_J_per_m2": 3.91, "ceramic_surface_energy_mean_of_both_faces_J_per_m2": 2.69, "first_layer_above_highest_ceramic_atom_angstrom": 2.26, "first_layer_to_nearest_ceramic_atom": {"W–W": {"least_angstrom": 2.72, "mean_angstrom": 2.87, "film_atoms": 10, "film_atoms_near_the_least": 10, "near_means_within_angstrom": 0.35}, "W–Si": {"least_angstrom": 2.57, "mean_angstrom": 2.65, "film_atoms": 10, "film_atoms_near_the_least": 10, "near_means_within_angstrom": 0.35}}, "in_the_top_angstrom_of_a_cell_of_the_bare_face": "2 Si and 1 W", "area_angstrom2": 70.7, "film_principal_strains": [0.0091, -0.0088], "angle_as_laid_between_film_shortest_in_plane_bond_and_face_shortest_repeat_degrees": 25.1, "k_mesh": [6, 2, 1], "crystals": ["WSi₂ is indexed in I4/mmm, with a = 3.205 Å, c = 7.796 Å, as DFT relaxed it. It started from the Crystallography Open Database's entry 1532195, which PET-MAD relaxed first."], "structure_relaxed_by_PET_MAD": {"cell_angstrom": [[4.509, 0.0, 0.0], [-0.097, 15.675, 0.0], [0.0, 0.0, 26.861]], "elements": ["W", "W", "W", "W", "Si", "Si", "Si", "Si", "Si", "Si", "Si", "Si", "W", "W", "W", "W", "Si", "Si", "Si", "Si", "Si", "Si", "Si", "Si", "W", "W", "W", "W", "Si", "Si", "Si", "Si", "Si", "Si", "Si", "Si", "W", "W", "W", "W", "Si", "Si", "Si", "Si", "Si", "Si", "Si", "Si", "W", "W", "W", "W", "W", "W", "W", "W", "W", "W", "W", "W", "W", "W", "W", "W", "W", "W", "W", "W", "W", "W", "W", "W", "W", "W", "W", "W", "W", "W", "W", "W", "W", "W", "W", "W", "W", "W", "W", "W"], "positions_angstrom": [[3.321, 9.796, 5.678], [1.042, 13.714, 5.678], [3.37, 1.958, 5.678], [1.091, 5.877, 5.678], [1.094, 11.122, 5.501], [3.324, 15.041, 5.501], [1.142, 3.285, 5.501], [3.372, 7.204, 5.501], [1.039, 8.469, 5.5], [3.269, 12.388, 5.5], [1.088, 0.632, 5.5], [3.318, 4.55, 5.5], [-0.049, 7.838, 7.82], [2.181, 11.756, 7.82], [0.0, 0.0, 7.82], [2.23, 3.919, 7.82], [2.208, 9.15, 7.82], [-0.071, 13.068, 7.82], [2.256, 1.312, 7.82], [-0.023, 5.231, 7.82], [4.434, 10.444, 7.82], [2.155, 14.363, 7.82], [4.483, 2.607, 7.82], [2.204, 6.526, 7.82], [3.338, 9.783, 10.069], [1.057, 13.716, 10.089], [3.353, 1.96, 10.089], [1.068, 5.893, 10.072], [1.084, 11.095, 10.051], [3.296, 15.023, 10.074], [1.077, 3.27, 10.052], [3.337, 7.19, 10.072], [1.071, 8.483, 10.072], [3.335, 12.404, 10.053], [1.118, 0.649, 10.077], [3.328, 4.579, 10.054], [-0.055, 7.84, 12.316], [2.261, 11.724, 12.233], [-0.095, 15.672, 12.312], [2.149, 3.945, 12.234], [2.242, 9.151, 12.367], [0.026, 13.003, 12.383], [2.224, 1.276, 12.375], [-0.131, 5.236, 12.384], [4.534, 10.431, 12.369], [2.199, 14.388, 12.381], [4.397, 2.669, 12.372], [2.157, 6.522, 12.376], [3.285, 16.434, 14.722], [5.573, 17.945, 14.566], [3.296, 19.544, 14.644], [5.554, 21.153, 14.609], [3.263, 22.671, 14.731], [5.479, 24.272, 14.729], [3.185, 25.792, 14.592], [5.433, 27.402, 14.645], [3.151, 29.005, 14.58], [5.53, 14.838, 14.721], [3.288, 14.856, 16.909], [5.538, 16.418, 16.906], [3.284, 17.992, 16.883], [5.538, 19.551, 16.869], [3.268, 21.115, 16.891], [5.505, 22.695, 16.912], [3.235, 24.252, 16.909], [5.469, 25.832, 16.887], [3.196, 27.398, 16.869], [5.446, 28.956, 16.884], [3.282, 16.42, 19.126], [5.527, 17.988, 19.126], [3.263, 19.555, 19.126], [5.508, 21.123, 19.126], [3.243, 22.69, 19.126], [5.488, 24.258, 19.126], [3.224, 25.825, 19.126], [5.469, 27.393, 19.126], [3.204, 28.96, 19.126], [5.547, 14.853, 19.126], [3.292, 14.853, 21.361], [5.537, 16.42, 21.361], [3.273, 17.988, 21.361], [5.517, 19.555, 21.361], [3.253, 21.123, 21.361], [5.498, 22.69, 21.361], [3.234, 24.258, 21.361], [5.478, 25.825, 21.361], [3.214, 27.393, 21.361], [5.459, 28.96, 21.361]]}, "structure_relaxed_by_DFT": {"cell_angstrom": [[4.509, 0.0, 0.0], [-0.097, 15.675, 0.0], [0.0, 0.0, 26.861]], "elements": ["W", "W", "W", "W", "Si", "Si", "Si", "Si", "Si", "Si", "Si", "Si", "W", "W", "W", "W", "Si", "Si", "Si", "Si", "Si", "Si", "Si", "Si", "W", "W", "W", "W", "Si", "Si", "Si", "Si", "Si", "Si", "Si", "Si", "W", "W", "W", "W", "Si", "Si", "Si", "Si", "Si", "Si", "Si", "Si", "W", "W", "W", "W", "W", "W", "W", "W", "W", "W", "W", "W", "W", "W", "W", "W", "W", "W", "W", "W", "W", "W", "W", "W", "W", "W", "W", "W", "W", "W", "W", "W", "W", "W", "W", "W", "W", "W", "W", "W"], "positions_angstrom": [[3.321, 9.796, 5.678], [1.042, 13.714, 5.678], [3.37, 1.958, 5.678], [1.091, 5.877, 5.678], [1.094, 11.122, 5.501], [3.324, 15.041, 5.501], [1.142, 3.285, 5.501], [3.372, 7.204, 5.501], [1.039, 8.469, 5.5], [3.269, 12.388, 5.5], [1.088, 0.632, 5.5], [3.318, 4.55, 5.5], [-0.049, 7.838, 7.82], [2.181, 11.756, 7.82], [0.0, 0.0, 7.82], [2.23, 3.919, 7.82], [2.208, 9.15, 7.82], [-0.071, 13.068, 7.82], [2.256, 1.312, 7.82], [-0.023, 5.231, 7.82], [4.434, 10.444, 7.82], [2.155, 14.363, 7.82], [4.483, 2.607, 7.82], [2.204, 6.526, 7.82], [3.33, 9.788, 10.081], [1.05, 13.721, 10.105], [3.364, 1.955, 10.105], [1.079, 5.89, 10.084], [1.072, 11.104, 10.073], [3.293, 15.026, 10.095], [1.082, 3.272, 10.074], [3.333, 7.186, 10.09], [1.074, 8.49, 10.088], [3.331, 12.407, 10.075], [1.122, 0.65, 10.094], [3.339, 4.574, 10.075], [-0.057, 7.843, 12.324], [2.263, 11.724, 12.241], [-0.089, 15.673, 12.317], [2.148, 3.95, 12.241], [2.219, 9.158, 12.399], [0.025, 12.994, 12.403], [2.236, 1.288, 12.406], [-0.13, 5.234, 12.403], [4.535, 10.442, 12.388], [2.194, 14.385, 12.416], [4.394, 2.684, 12.394], [2.174, 6.524, 12.415], [3.288, 16.422, 14.746], [5.559, 17.967, 14.593], [3.28, 19.554, 14.665], [5.544, 21.139, 14.64], [3.259, 22.677, 14.762], [5.484, 24.266, 14.755], [3.194, 25.806, 14.621], [5.448, 27.397, 14.663], [3.16, 28.983, 14.611], [5.529, 14.852, 14.75], [3.289, 14.849, 16.92], [5.532, 16.424, 16.918], [3.28, 17.992, 16.903], [5.536, 19.548, 16.887], [3.264, 21.118, 16.914], [5.5, 22.689, 16.927], [3.237, 24.258, 16.924], [5.469, 25.829, 16.909], [3.193, 27.399, 16.885], [5.446, 28.956, 16.907], [3.281, 16.42, 19.144], [5.526, 17.987, 19.144], [3.262, 19.555, 19.144], [5.507, 21.122, 19.144], [3.242, 22.69, 19.144], [5.487, 24.257, 19.144], [3.223, 25.825, 19.144], [5.468, 27.392, 19.144], [3.204, 28.96, 19.144], [5.546, 14.852, 19.144], [3.291, 14.852, 21.379], [5.536, 16.42, 21.379], [3.272, 17.987, 21.379], [5.516, 19.555, 21.379], [3.252, 21.122, 21.379], [5.497, 22.69, 21.379], [3.233, 24.257, 21.379], [5.477, 25.825, 21.379], [3.213, 27.392, 21.379], [5.458, 28.96, 21.379]]}, "run_times": ["search of a film's placings with PET-MAD (88 atoms): 60 s on 16 vCPUs (AMD EPYC).", "r²SCAN+rVV10 relaxation of a slab, 5 runs (40 to 88 atoms): 62 to 140 s each on 16 vCPUs (AMD EPYC, Intel Xeon)."]}